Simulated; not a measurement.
{"formula": "Ag6CrSiO8", "space_group": "I4_1/amd", "property": "plasma frequency and Fermi velocity", "method": {"name": "r²SCAN", "program": "The DFT code and BoltzTraP2 26.3.1", "known_error": "In our tests on 28 metals, its plasma frequencies missed the measured ones by 13% in the median and were mostly too high, most of all in the magnets Fe and FeSn, at 1.7 and 2.6 times the measured."}, "notes": ["BoltzTraP2 interpolated the bands from 2326 irreducible k-points. The sums over the Fermi surface are at 300 K, without spin–orbit coupling. The plasma frequency is Drude's, unscreened. All electrons are taken to have one mean free path λ, which isn't calculated. Correlations that make electrons heavier are left out."], "caution": "Some of these results are doubtful; see the notes after them.", "structure": {"origin_choice": 2, "cell": {"a": 6.952, "c": 18.215}, "sites": [["Ag", "8e", 0, 0.25, 0.1386], ["Ag", "16f", 0.2927, 0, 0], ["Cr", "4a", 0, 0.75, 0.125], ["Si", "4b", 0, 0.25, 0.375], ["O", "16h", 0, 0.0544, 0.9261], ["O", "16h", 0, 0.0562, 0.3234]], "relaxed_in": "r²SCAN", "starting_structure": "a calculated one from the Materials Project"}, "values": {"plasma_frequency_eV": 0.42, "rms_fermi_velocity_1e5_m_per_s": 1.6, "resistivity_times_mean_free_path_1e-16_ohm_m2": 498, "lowest_plasma_frequency_eV": 0.41, "highest_plasma_frequency_eV": 0.45, "resistivity_times_mean_free_path_along_best_axis_1e-16_ohm_m2": 442, "resistivity_times_mean_free_path_along_worst_axis_1e-16_ohm_m2": 531}, "ground_state": {"method": "r²SCAN", "program": "dft", "energy_above_hull_meV_per_atom": 0, "magnetic_order": "none"}, "notes_on_the_results": {"notes": ["The plasma frequency is 0.41 eV in the ab plane and 0.45 along c, with a root mean square of 0.42. On their own k-mesh, these sums have 0.036 states per eV and atom at the Fermi level.", "The resistivity times λ is 531 × 10⁻¹⁶ Ω m² in the ab plane and 442 along c, with a harmonic mean of 498.", "In this method it has few carriers, whose number rests on a slight overlap of the bands, so these figures are only rough.", "The remaining notes are on the crystal's structure and ground state.", "The ground state's bands, in r²SCAN, touch or overlap only slightly, and that functional can close a real gap."]}, "run_times": {"this_property": ["r²SCAN single point with band energies, 16 runs (32 atoms, 147 k-points): from 16 s (bands at 27 k-points) to 1.9 min (bands at 465 k-points) on 16 vCPUs (AMD EPYC), summing to 20 min.", "BoltzTraP2, band interpolation and Boltzmann transport, 6 runs (32 atoms, 3 bands): from 2 s (27 irreducible k-points) to 53 s (2,326 irreducible k-points) on 4 vCPUs (AMD EPYC), summing to 74 s.", "Together these used 5.5 vCPU-hours."]}}